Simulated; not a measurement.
{"formula": "Lu3ScO6", "space_group": "R-3", "property": "point defect", "of": {"defect": "N on O's site", "site": ["O", "18f", 0.0258, 0.2112, 0.4024]}, "method": {"name": "r²SCAN supercell at one k-point, searched from several starting structures in PBEsol, corrected for its size, and set against HSE06's band edges", "program": "VASP 6.6.1, with our DFT code for the band edges and the permittivity, and pydefect 0.10.1 for the correction", "known_error": "Twenty-four acceptors' levels were 0.26 eV from measured ones on average, and mostly too deep; formation energies were 0.5 eV off for Schottky and Frenkel pairs, nearly all in halides, and a like calculation of neutral oxygen vacancies was 0.8 eV off."}, "notes": ["Each charge's spin was chosen at a k-point that splits degenerate levels, and in PBEsol unless another came close there, so a higher one may be the true one. Only the nearest neighbours are listed, so longer bonds may be left out.", "The remaining notes are on the crystal's structure and ground state.", "The gap in r²SCAN is typically 20 to 30% too narrow, by our tests."], "caution": "Some of these results are doubtful; see the notes after them.", "values": {"stable_charges": null, "transition_levels": null, "formation_energy_with_fermi_level_at_valence_band_top_eV": null, "formation_energy_with_fermi_level_in_mid_gap_eV": null}, "structure": {"cell": {"a": 9.266, "c": 10.786}, "sites": [["Lu", "18f", 0.0411, 0.2666, 0.2062], ["Sc", "3a", 0, 0, 0], ["Sc", "3b", 0, 0, 0.5], ["O", "18f", 0.0258, 0.2112, 0.4024], ["O", "18f", 0.0279, 0.1865, 0.8771]], "relaxed_in": "r²SCAN", "starting_structure": "a guess, made by putting other elements into another crystal's structure, and relaxing or resizing it with learned potentials"}, "ground_state": {"method": "r²SCAN", "program": "our DFT code", "energy_above_hull_meV_per_atom": 0, "magnetic_order": "none"}, "notes_on_the_results": {"notes": ["Charges from +3 to −1 were calculated, in a supercell of 80 atoms whose images lie 10.8 Å apart. There, at one mean-value k-point, away from Γ, VASP relaxed 21 defect structures with PBEsol, and then, with r²SCAN, the best at each charge that the defect held. A relaxation stops, often at its first step in the second functional, once it is predicted to gain under 4 meV more in the first or 8 meV in the second, and that gain is counted. One that runs out of steps may have up to 50 meV left. The size correction (after Kumagai and Oba) uses a static permittivity of 11.4 to 13.1 by axis. Of two sites it is on the one that is lowest at a charge of −1, by 0.11 eV in PBEsol. Its other charges were started only there, and on another site its levels may differ.", "The band edges are HSE06's, by our DFT code, 6.0 eV apart. Aligned by the mean electrostatic potential, HSE06's valence-band top lies 0.88 eV below r²SCAN's, and its conduction-band bottom 0.29 eV above r²SCAN's, whose gap is 4.78 eV with the supercell's settings. Unless it is said below, a deep level stays put while those edges move, so its depth changes by that edge's shift.", "The defect's levels aren't settled, since r²SCAN puts Lu's 4f levels so high that they make much of the valence-band top, and would take a hole that belongs elsewhere.", "What follows is what came out all the same, and none of it is settled. As the Fermi level rises through the gap, the defect's charge goes from +3 to +2, then +1, then 0, then −1. (+3/+2) lies 0.03 eV above the valence-band top and 5.92 eV below the conduction-band bottom. (+2/+1) lies 0.89 eV above the valence-band top and 5.06 eV below the conduction-band bottom. (+1/0) lies 1.35 eV above the valence-band top and 4.60 eV below the conduction-band bottom. (0/−1) lies 2.26 eV above the valence-band top and 3.69 eV below the conduction-band bottom.", "At a charge of −1, it has 1 Sc at 2.05 Å and 3 Lu at 2.14 to 2.25 Å, where O had 1 Sc at 2.13 Å and 3 Lu at 2.16 to 2.29 Å. At a charge of 0, with one unpaired electron and 70% of the atoms' spin on one N, it has 1 Sc at 2.19 Å and 3 Lu at 2.22 to 2.36 Å, where O had 1 Sc at 2.13 Å and 3 Lu at 2.16 to 2.29 Å. At a charge of +1, with two unpaired electrons and 70% of the atoms' spin on one N, it has 3 Lu at 2.28 to 2.47 Å and 1 Sc at 2.31 Å, where O had 1 Sc at 2.13 Å and 3 Lu at 2.16 to 2.29 Å. At a charge of +2, with one unpaired electron and 84% of the atoms' spin on one N and one O, it has 1 O at 1.40 Å, 1 Sc at 2.20 Å and 2 Lu at 2.39 to 2.48 Å, where O had 1 Sc at 2.13 Å and 3 Lu at 2.16 to 2.29 Å (of which 1 Lu is now 2.40 Å away), and lies 0.4 Å off the site, and one O atom has moved 1.1 Å towards the defect's site. At a charge of +3, it has 1 O at 1.32 Å, 1 Sc at 2.16 Å and 1 Lu at 2.31 Å, where O had 1 Sc at 2.13 Å and 3 Lu at 2.16 to 2.29 Å (of which 2 Lu are now 2.66 to 2.73 Å away), and lies 0.7 Å off the site, and one O atom has moved 0.9 Å towards the defect's site.", "Formation energy, not settled: 1.68 eV with the Fermi level in mid-gap (0.12 eV at the valence-band top and −1.29 eV at the conduction-band bottom), under the conditions of growth that favour the defect most, with chemical potentials, counted from the elements at 0 K, of −1.03 eV for N and −4.22 eV for O, in equilibrium with N₂ gas at 1000 K and 1 bar, solid Lu₂O₃ from the Materials Project and solid ScN from the Materials Project. Where the energy is below zero, the defect would form until it had moved the Fermi level.", "At a charge of 0 the defect can capture an electron from the conduction-band bottom, which frees 3.69 eV. Its luminescence isn't settled, since its levels aren't, so these numbers are only for information. The atoms then move, by 2.5 amu^½ Å in mass-weighted distance, and give 1.06 eV to phonons, so the emission peaks at 2.63 eV. Of that relaxation, 0.36 eV is the correction for the cell's size, mostly for the ions' polarisation beyond it. The motion and its forces are only those within the cell. By the forces that set off that motion, the phonons' mean energy is 53 meV, and so the Huang–Rhys factor is 20. That makes the band 0.56 eV wide at half its height in the cold, and 0.63 eV at 300 K. The two states' parabolas cross 1.6 eV up, which is the classical barrier to capture without light. Any error in HSE06's gap passes into these energies.", "That near the valence-band top, and at so high a charge, (+3/+2) may not lie in the gap at all, given the error of the correction for the cell's size."]}, "run_times": {"this_property": ["Our DFT code, r²SCAN single point (20 atoms, 54 k-points): 12 s on 4 vCPUs (AMD EPYC).", "Our DFT code, HSE06 single point (20 atoms, 3×3×3 k-mesh): 44 s on 16 vCPUs (AMD EPYC).", "Our DFT code, r²SCAN single point with band energies (20 atoms, 81 k-points, bands at 4 k-points): 15 s on 4 vCPUs (AMD EPYC).", "Our DFT code, r²SCAN DFPT Γ-point phonons, permittivity and Born charges with their ground state (20 atoms, 54 k-points, further k-points of its own for the field's response): 61 s on 16 vCPUs (AMD EPYC).", "pydefect, finite-size charge corrections, 25 runs: 2 to 3 s each on 4 vCPUs, summing to 52 s.", "Its runs, timed or not, include those on the perfect crystal, and any on an element, but not those behind its hull of competing phases."]}}